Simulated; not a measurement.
{"formula": "ZnSe", "space_group": "F-43m", "property": "a calculation that gave no result", "of": {"calculation": "a search for hops in a learned potential", "settings": {"ion": "Se", "by": "interstitial"}}, "method": {"name": "a search for hops in a learned potential, for the crystal as relaxed in r²SCAN", "program": "UPET 0.3.1, and the DFT code"}, "notes": ["The remaining notes are on the crystal's structure and ground state.", "The gap in r²SCAN is typically 20 to 30% too narrow, by our tests."], "structure": {"cell": {"a": 5.666}, "sites": [["Zn", "4a", 0, 0, 0], ["Se", "4c", 0.25, 0.25, 0.25]], "relaxed_in": "r²SCAN", "starting_structure": "a measured one from the Crystallography Open Database"}, "ground_state": {"method": "r²SCAN", "program": "dft", "energy_above_hull_meV_per_atom": 0, "magnetic_order": "none"}, "notes_on_the_results": {"notes": ["No barrier is given for interstitial Se, since the learned potential PET-MAD lets the extra Se bond to another, as a neutral atom would and an ion wouldn't, so it may have missed the ion's own hops. So DFT had no sound path to calculate. The search ran in the learned potential PET-MAD, in a supercell of 54 atoms that repeats every 12.0 Å, with the crystal's lattice held. The interstitial and its saddles were then relaxed again in a cell of 324 atoms (20.8 Å), whose energies are given. The potential has no notion of charge. The interstitial is a pair of Se atoms 2.38 Å apart that share one Se site. Energies are counted from the interstitial's lowest form. The lowest hops are one of 1.68 Å along ⟨110⟩, with its saddle at 0.14 eV; one in which 3 atoms move together, by 1.62, 1.24 and 1.24 Å, at 0.16 eV. Of 7 candidate hops, 4 were followed to a saddle, and 2 of those proved to be several hops in a row. As the potential relaxes them, without DFT, the hops that it followed to a saddle cross the crystal in all three directions at 0.16 eV. That figure doesn't count as a value. Every barrier, place, length and energy here, but the perfect crystal's, comes from structures that the learned potential relaxed and DFT didn't. In the supercell the potential has 0.20 eV for the saddle that limits its own easiest path, and on the same structures, with no atom moved, a second potential, PET-OMat, has 0.09 eV."]}, "run_times": {"this_calculation": ["The learned potential PET-MAD, relaxations and nudged elastic bands for an interstitial's hops (55 atoms, at least 4 paths, minima and saddles relaxed again with 325 atoms): 3.3 min on 16 vCPUs (AMD EPYC)."]}}